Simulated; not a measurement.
{"formula": "UO2", "space_group": "Fm-3m", "property": "an error bar on a formation energy", "method": {"name": "BEEF-vdW's ensemble, starting from the crystal as relaxed in r²SCAN+U (U = 1 eV on uranium)", "program": "VASP 6.6.1", "settings": {"compare": "elements"}, "run_in": "BEEF-vdW", "as_run": ["Energies in BEEF-vdW, by VASP. Each spread is one standard deviation over its ensemble of functionals, with the structures and densities held.", "The crystal was relaxed again in BEEF-vdW, from its ground state's magnetic order, and its volume grew by 0.5%."], "by_quantity": ["formation energy: BEEF-vdW, with its ensemble's spread"], "in_general": "The crystal, its elements and competing phases are relaxed in BEEF-vdW, which has an ensemble of variants (Wellendorff et al., 2012). All variants are GGAs with the same dispersion, so their spread misses shared errors. Of our 124 nonmagnetic compounds, 65% had a measured enthalpy within one spread. BEEF-vdW's formation enthalpies averaged 0.18 eV per atom too shallow for insulators, 0.12 for carbides, nitrides and borides, and about right for intermetallics. VASP gives the energies, their parts, forces and stresses, and ASE makes the ensemble's members from the parts. Our own scripts step the structures to their minima, take differences between phases, and work out the members' spread and shares."}, "notes": ["Energies in BEEF-vdW, by VASP. Each spread is one standard deviation over its ensemble of functionals, with the structures and densities held.", "It wasn't set against any competing phase.", "All the ensemble's functionals are GGAs, so its spread leaves out what a U or exact exchange would do to d or f electrons with moments. Our 124 test compounds had no moments."], "structure": {"cell": {"a": 5.486}, "sites": [["U", "4a", 0, 0, 0], ["O", "8c", 0.25, 0.25, 0.25]], "relaxed_in": "r²SCAN+U (U = 1 eV on uranium)", "starting_structure": "a measured one from the Crystallography Open Database"}, "values": {"formation_energy_in_BEEF-vdW_in_eV_per_atom": -3.345, "spread_of_the_formation_energy_over_BEEF-vdW's_ensemble_in_eV_per_atom": 0.519}, "notes_on_the_results": {"notes": ["The crystal was relaxed again in BEEF-vdW, from its ground state's magnetic order, and its volume grew by 0.5%.", "Formation energy: −3.345 eV per atom, with a spread of 0.519, from α-U (space group Cmcm) and O₂ molecules.", "BEEF-vdW is run without the Hubbard U that the ground state had on uranium, so a partly filled shell's gap may shrink or close."], "on_the_method": {"uncertainty_of_the_calculation": {"formation energy": "0.52 eV per atom"}}}, "run_times": {"this_calculation": ["VASP, BEEF-vdW single point (6 atoms, 64 k-points, spin-polarised, light settings): 2.1 min on 16 vCPUs (Intel Xeon).", "The learned potential PET-OMat, finite-difference Hessian to precondition DFT's relaxation, 2 runs (6 atoms): 9 s each on 4 vCPUs (AMD EPYC).", "VASP, BEEF-vdW relaxation, 2 runs (6 atoms, spin-polarised): 16 min (576 k-points, 3 steps) and 21 min (240 k-points, 5 steps) on 16 vCPUs (AMD EPYC).", "VASP, BEEF-vdW single point with its error ensemble, 3 runs: from 79 s (2 atoms, 2,880 k-points) to 11 min (6 atoms, 576 k-points, spin-polarised) on 16 vCPUs (AMD EPYC), summing to 16 min.", "Together these used 15 vCPU-hours."]}}